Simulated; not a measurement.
{"formula": "LaY3S4", "space_group": "Cmmm", "property": "band gap", "method": {"name": "HSE06, without phonons or spin–orbit coupling", "program": "dft", "known_error": "In our tests HSE06 closed several narrow gaps, of up to 0.3 eV, and an optical one of 0.75 eV. A zero can also be false where the real crystal has a lower symmetry."}, "notes": ["The calculation keeps the crystal's symmetry, so it could miss a gap that needs orbitals or charges to order, or atoms to pair."], "values": {"band_gap_eV": 0.0}, "structure": {"cell": {"a": 7.982, "b": 11.243, "c": 3.957}, "sites": [["La", "2a", 0, 0, 0], ["Y", "2b", 0.5, 0, 0], ["Y", "4f", 0.25, 0.25, 0.5], ["S", "4h", 0.2637, 0, 0.5], ["S", "4i", 0, 0.2567, 0]], "relaxed_in": "r²SCAN", "starting_structure": "a calculated one from the Alexandria database"}, "ground_state": {"method": "r²SCAN", "program": "dft", "energy_above_hull_meV_per_atom": 14, "band_gap_eV": 0.0, "magnetic_order": "none"}, "run_times": {"this_property": ["HSE06 single point with band energies (8 atoms, 105 k-points, bands at 12 k-points): 20 s on 16 vCPUs (AMD EPYC)."]}}